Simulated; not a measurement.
{"step": "CH3N(CH)CHC(CH2)O* → CH3NCHC(CH2)O* + CH*", "face": "NiSi(010)", "about": "Part of a network of reactions for the thermal atomic layer deposition of NiSi on itself. The slab was cut from the crystal at rev-vdW-DF2's lattice (a = 5.156, b = 3.364, c = 5.600 Å), and is 6.7 Å thick, with its lowest 40% of atoms held and Ni and Si outermost. In rev-vdW-DF2 its surface energy is 16% above that of the lowest face that was tried, (111), at chemical potentials midway between those of the film's equilibria with its two neighbouring solids. In rev-vdW-DF2's tests of this slab with Cl, CO and an adatom, a finer k-mesh than the energies' moved an energy of adsorption by up to 0.01 eV (0.9%), a wider cell (where the site was the same) by 0.05 eV (3.9%), and more held layers by 0.03 eV (2.3%), where the percentages are of those energies' mean size. Large adsorbates in the wide cell also shift the top atoms sideways, by up to 0.5 Å, which those tests don't cover. ", "method": "Plane-wave PAW DFT in our DFT code. rev-vdW-DF2 made the structures and vibrations, from starts that learned potentials proposed, and r²SCAN+rVV10, optB88-vdW and RPBE are single points on those structures. optB88-vdW is close kin to rev-vdW-DF2, so their agreement shows little, and RPBE has no dispersion, so it binds large fragments too weakly. A star marks what is adsorbed. Each fragment is alone in its cell on a clean face, where a film that grows is crowded and rough. Energies are electronic, with no zero-point energy unless they say so. The slab is Ni40Si40, with its lowest 32 atoms held, in a cell of 1.16 nm² by 25 Å, with a dipole correction. Its k-mesh is 2×2 shifted for structures and 3×3 shifted for energies, which are extrapolated from a Gaussian smearing of 0.2 eV. Each energy had a search for lower electronic states. rev-vdW-DF2's also tested for a magnet, and the other methods have spin only where it found one. Wavenumbers are with the slab held still, so by the reduced mass the stretch of a bond to one of its atoms is too low, by up to about half where that atom is much the lighter. Reactants and products are each at their lowest found, and apart, from runs that aren't among those timed here. Atoms count as bonded within 1.22 times the sum of their covalent radii plus 0.1 Å, and hollows of different stacking aren't told apart.", "search": "The learned potential PET-MAD began 18 scans and 40 guesses with the bonds half made, and refined the lowest, which it also tried at 24 other places. Another learned potential climbed from 32 copies of the lowest tops. DFT tried 3 of the lowest paths, and a lower one may exist. Moves between sites and conformers are taken to be faster than the step. One calculator jumped between all these structures, which is the likely cause of any warning on its trajectory's energy.", "known_errors": ["Against 15 barriers of small molecules on Ru, Rh, Ir and NiAl, derived from measurements (three are those of functionals that match molecular beams, one of them RPBE), the mean absolute error was 0.41 eV (46% of the mean size) in rev-vdW-DF2, 0.50 (55%) in r²SCAN+rVV10, 0.35 (39%) in optB88-vdW and 0.16 (18%) in RPBE. On average rev-vdW-DF2 put the 7 from the gas 0.56 eV (77%) too low, the 5 splittings on the surface 0.29 eV (31%) too low and the 3 recombinations 0.28 eV (22%) too high. In rev-vdW-DF2, 29 differences between them of over 0.2 eV (0.87 on average) were 58% off, and 86% had the right sign. So rev-vdW-DF2 missed our pass mark (0.2 eV and 25%, with differences under 50% off and 85% right in sign). RPBE met it. Trends between faces are barely tested. No measured case had a halogen, a precursor or a large ligand, or was on Mo or a silicide.", "A random 162 steps were searched again on PET-MAD alone, about three times as hard and from another seed. In rev-vdW-DF2 its top was over 0.1 eV lower (about 14% of a typical barrier) in 24, and that much higher in 11. Only 10 of the lower ones were converged saddles that lead to the products, and those were at most 0.5 eV lower.", "As a test of the program alone, VASP made r²SCAN+rVV10 single points on the same structures for 1099 steps of smaller fragments without spin. Its barriers differed from our DFT code's by a mean 0.004 eV (0.6% of their mean size), and by at most 0.03."], "outcome": "The top is a saddle that was converged on DFT's forces, with a negative curvature along its mode. DFT relaxations from its two sides gave the structures before and after it. Those could stop at 0.05 eV/Å, so either may be a shelf and no true minimum.", "top_above_the_reactants_eV": {"rev-vdW-DF2": 1.17, "r²SCAN+rVV10": 1.23, "optB88-vdW": 1.17, "RPBE": 1.36, "range": "0.19 eV, 15% of their mean size (0.06 eV without RPBE)"}, "reaction_energy_eV": {"rev-vdW-DF2": -0.68, "r²SCAN+rVV10": -0.87, "optB88-vdW": -0.69, "RPBE": -0.53, "range": "0.34 eV, 49% of their mean size (0.19 eV without RPBE)", "signs": "agree"}, "rates": {"about": "By transition-state theory, at kT/h over the highest in free energy of the top and the two sides, with no tunnelling, diffusion or count of equivalent paths. Where two fragments meet, a constant is per site, and is to be multiplied by both coverages. The adsorbate's atoms vibrate harmonically on a rigid slab, with imaginary modes and those under 50 cm⁻¹ raised to that, which understates the entropy of what is loosely bound.", "°C": [200, 300, 400], "forward": {"rev-vdW-DF2_zero_point_change_to_the_top_eV": -0.14, "rev-vdW-DF2_prefactor_over_the_top_at_300_°C_per_s": "1.9e+12", "log10_rate_constant_per_s": {"rev-vdW-DF2": [1.2, 3.2, 4.6], "r²SCAN+rVV10": [0.5, 2.6, 4.1], "optB88-vdW": [1.2, 3.2, 4.6], "RPBE": [-0.8, 1.5, 3.2], "range": [2.0, 1.7, 1.4], "range_without_RPBE": [0.7, 0.6, 0.5]}}, "backward": {"rev-vdW-DF2_zero_point_change_to_the_top_eV": -0.03, "rev-vdW-DF2_prefactor_over_the_top_at_300_°C_per_s": "2.7e+12", "log10_rate_constant_per_s": {"rev-vdW-DF2": [-7.0, -3.6, -1.2], "r²SCAN+rVV10": [-9.7, -5.8, -3.1], "optB88-vdW": [-7.1, -3.6, -1.2], "RPBE": [-7.4, -3.9, -1.5], "range": [2.7, 2.2, 1.9], "range_without_RPBE": [2.7, 2.2, 1.9]}}}, "in_rev-vdW-DF2": {"apart": {"CH3N(CH)CHC(CH2)O*": "C to 1 Si (×2); C to 1 Ni; O to 1 Si", "CH3NCHC(CH2)O*": "C to 1 Ni; C to 1 Ni and 1 Si; O to 1 Si; C to 1 Si; N to 1 Si", "CH*": "C to 1 Ni and 2 Si"}, "along_the_path": {"before": {"eV_against_the_top_on_the_structures_mesh": -0.92, "parting_C1–N3_Å": 1.52, "bonded": "C to 2 Si; N to 1 Ni; C to 1 Ni; C to 1 Ni and 1 Si; C to 1 Si; O to 1 Si"}, "top": {"eV_against_the_top_on_the_structures_mesh": 0.0, "parting_C1–N3_Å": 2.34, "bonded": "C to 2 Si; N to 1 Ni; C to 1 Ni; C to 1 Ni and 1 Si; C to 1 Si; O to 1 Si"}, "after": {"eV_against_the_top_on_the_structures_mesh": -0.91, "parting_C1–N3_Å": 3.57, "bonded": "C to 1 Ni and 2 Si; N to 1 Ni; C to 1 Ni; C to 1 Si (×2); O to 1 Si"}}, "at_the_top": {"bonds_to_the_slab_Å": {"C1–Si(s)": [1.87, 1.89], "N3–Ni(s)": [2.01], "C8–Ni(s)": [2.1], "C10–Ni(s)": [2.27], "C10–Si(s)": [2.3], "C11–Si(s)": [2.0], "O14–Si(s)": [1.7]}, "own_bonds_Å": {"N3–C4": 1.46, "N3–C8": 1.42, "C8–C10": 1.42, "C10–C11": 1.49, "C10–O14": 1.4}, "bader_charge_e": -2.94, "bader_charges_e": {"C1": -1.36, "N3": -0.9, "C4": 0.33, "C8": 0.26, "C10": 0.39, "C11": -0.54, "O14": -1.31}, "work_function_eV": {"clean": 5.01, "with_it": 4.32}, "d_band_centre_of_the_bonded_atoms_when_clean_eV": -1.77, "largest_move_of_a_slab_atom_Å": 0.23, "wavenumbers_cm-1": "312i 110 150 163 197 225 252 292 333 359 368 493 540 555 588 613 647 664 721 795 826 901 926 1041 1053 1076 1084 1119 1157 1249 1357 1377 1394 1418 1433 2891 2929 2941 2976 2994 2995 3016", "structure_Å": "C1 0.00 0.00 1.17; H2 -0.32 0.27 2.18; N3 2.01 -1.04 1.75; C4 1.65 -1.72 3.00; H5 0.78 -2.36 2.83; H6 1.42 -0.99 3.80; H7 2.49 -2.35 3.35; C8 2.89 0.06 1.92; H9 2.53 0.92 2.50; C10 4.29 -0.01 1.70; C11 5.32 1.06 1.84; H12 4.87 2.03 2.12; H13 6.05 0.77 2.61; O14 4.90 -1.25 1.47; Si(s) 0.84 1.20 -0.02; Si(s) -1.01 -1.12 0.06; Ni(s) 2.28 -2.07 0.04; Ni(s) 3.05 0.47 -0.14; Si(s) 4.47 -1.34 -0.17; Si(s) 6.37 1.32 0.16"}}, "run_times": ["a search for a fragment's poses with the learned potential PET-MAD (94 atoms): 875 s on 16 vCPUs (AMD EPYC).", "a search for a step's saddles with the learned potential PET-MAD (94 atoms): 1,705 s on 16 vCPUs (AMD EPYC).", "rev-vdW-DF2 search for a saddle and its ends in our DFT code, with the learned potential PET-MAD choosing the steps, 2 runs (94 atoms): 545 to 629 s each on 16 vCPUs (AMD EPYC).", "rev-vdW-DF2 relaxation of a slab in our DFT code (80 atoms): 40 s on 16 vCPUs (Intel Xeon).", "rev-vdW-DF2 single point on a slab in our DFT code, with a search for lower electronic states, 3 runs (80 to 94 atoms): 38 to 545 s each on 16 vCPUs (AMD EPYC, Intel Xeon).", "r²SCAN+rVV10 single point on a slab in our DFT code, with a search for lower electronic states, 2 runs (80 to 94 atoms): 162 to 477 s each on 16 vCPUs (AMD EPYC, Intel Xeon).", "optB88-vdW single point on a slab in our DFT code, with a search for lower electronic states, 2 runs (80 to 94 atoms): 35 to 48 s each on 16 vCPUs (AMD EPYC).", "RPBE single point on a slab in our DFT code, with a search for lower electronic states, 2 runs (80 to 94 atoms): 28 to 97 s each on 16 vCPUs (AMD EPYC, Intel Xeon).", "searches for saddles and their ends with a learned potential, and not DFT (94 atoms): 29 s on one shared H100.", "rev-vdW-DF2 force constants of an adsorbate by finite differences in our DFT code, 3 runs (94 atoms): 478 to 755 s each on 16 vCPUs (AMD EPYC, Intel Xeon)."]}